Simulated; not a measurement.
{"formula": "CaI2", "space_group": "P-3m1", "property": "an insulator's gap by self-consistent GW, the same whatever the starting functional", "method": {"name": "QSGW, starting from the crystal as relaxed in r²SCAN+rVV10", "program": "VASP 6.6.1; our DFT code", "as_run": ["QSGW, by VASP on top of our DFT code's G₀W₀, on the structure that r²SCAN+rVV10 relaxed in our DFT code, without spin–orbit coupling or phonons. Starting from HSE06, the levels and orbitals are iterated in both G and the screening."], "by_quantity": ["band gap, least direct gap: QSGW"], "in_general": "Quasiparticle self-consistent GW iterates the levels and orbitals until they reproduce themselves, so it doesn't depend on the starting functional. Its screening lacks the attraction between electrons and holes and is too weak, so its gaps were 0.55 eV wider than measured ones on average over 154 crystals (Großmann and colleagues, 2025). Spin–orbit coupling and phonons, which both narrow gaps, are left out. Our DFT code calculates the first step and VASP the further cycles. Our own scripts extrapolate the first step in plane waves and k-points, add the cycles' change, corrected for their coarse mesh, and interpolate onto denser bands."}, "notes": ["QSGW, by VASP on top of our DFT code's G₀W₀, on the structure that r²SCAN+rVV10 relaxed in our DFT code, without spin–orbit coupling or phonons. Starting from HSE06, the levels and orbitals are iterated in both G and the screening.", "Spin–orbit coupling on I can narrow the gap by tenths of an eV or more where its p or d states form a band edge, above all a degenerate one."], "values": {"band_gap_by_QSGW_in_eV": 6.65, "least_direct_gap_by_QSGW_in_eV": 7.01}, "structure": {"cell": {"a": 4.468, "c": 6.973}, "sites": [["Ca", "1a", 0, 0, 0], ["I", "2d", "1/3", "2/3", 0.2541]], "relaxed_in": "r²SCAN+rVV10", "starting_structure": "a calculated one from the Materials Project"}, "notes_on_the_results": {"notes": ["Band gap by QSGW: 6.65 eV, indirect, from Γ to M. The least direct gap is 7.01 eV, at Γ.", "Between the two edge states HSE06 gives a gap of 4.55 eV, one step of GW from it gives 6.12 and QSGW gives 6.65."], "on_the_method": {"caveats": ["The numerical error is about ±0.09 eV, its largest part from the first step's extrapolations."], "uncertainty_of_the_calculation": {"band gap": "0.09 eV"}}}, "run_times": {"this_calculation": ["Our DFT code, G₀W₀@HSE06 quasiparticle energies with their ground state, 2 runs (3 atoms, 296 bands, 100 eV screening cutoff): 1.9 min (32 k-points) and 3.6 min (4×4×4 k-mesh) on 4 vCPUs (AMD EPYC).", "Our DFT code, G₀W₀@r²SCAN quasiparticle energies with their ground state, 4 runs (3 atoms, 2×2×2 k-mesh): from 9 s (296 bands, 100 eV screening cutoff) to 3.1 min (1,170 bands, 260 eV screening cutoff) on 4 vCPUs, summing to 4.7 min.", "Our DFT code, r²SCAN+rVV10 single point with band energies (3 atoms, 100 k-points, bands at 9 k-points): 5 s on 4 vCPUs (Intel Xeon)."]}}